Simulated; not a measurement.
{"formula": "CsPu(SO4)2", "space_group": "P-1", "property": "magnetic ground state among collinear orders", "method": {"name": "r²SCAN", "program": "dft", "known_error": "On compounds of Ce, Yb and the actinides in our tests, it told rightly whether a magnet has a net moment or is an antiferromagnet in 29 of 41, and gave moments to 30 of 43 that have no magnetic order."}, "notes": ["The moments are spins alone, and a site's is that within a sphere whose radius is about 0.4 of its atom's shortest bond.", "The values with spin–orbit coupling rest on a further run, with no atom moved and the spins started along c. All the others leave it out. A small change in an actinide's spin doesn't show that the coupling matters little.", "A partly filled 5f shell has several states in r²SCAN, and a calculation can end in one that is up to 0.1 eV per atom above the lowest, with another gap and another ranking of the magnetic orders. An order of the 5f electrons can distort a crystal far more here than it really does: in our tests it strained a cubic one by 3.5%.", "The moments on plutonium are the spins alone, without the orbital moment, which opposes the spin and is usually as large or larger. The real moments on plutonium, and their order, may be quite different, or they may vanish. With five 5f electrons plutonium's real moment is about 1 μB at most, and with six it is zero, so a larger spin here doesn't mean a larger real moment.", "r²SCAN puts the filled 5f levels of plutonium too high and the empty ones too low, so the real gap may be much wider than r²SCAN's, as it was by 1.5 to 2 eV in our tests of three dioxides.", "With spin–orbit coupling a gap in r²SCAN is usually too narrow, so it needn't be nearer the real one than the gap without."], "caution": "Some of these results are doubtful; see the notes after them.", "structure": {"cell": {"a": 5.136, "b": 5.22, "c": 9.253, "alpha": 106.11, "beta": 90.17, "gamma": 118.14}, "sites": [["Cs", "1a", 0, 0, 0], ["Pu", "1f", 0.5, 0, 0.5], ["S", "2i", 0.2537, 0.4911, 0.7221], ["O", "2i", 0.0325, 0.8005, 0.3444], ["O", "2i", 0.2471, 0.7317, 0.6672], ["O", "2i", 0.2966, 0.5848, 0.8871], ["O", "2i", 0.4972, 0.5574, 0.3372]], "relaxed_in": "r²SCAN", "starting_structure": "a calculated one from the Alexandria database"}, "values": {"magnetic_order": "ferromagnetic", "kind_of_order_is_decided_in_this_method": false, "net_moment_μB_per_formula_unit": 5.0, "magnetisation_T": 0.28, "site_moments_μB": {"Pu": 4.46}, "with_spin_orbit": {"sizes_of_spin_moments_μB": {"Pu": 4.3}, "net_spin_moment_μB_per_formula_unit": 4.85}, "without_it_on_the_same_k_points": {"sizes_of_spin_moments_μB": {"Pu": 4.46}, "net_spin_moment_μB_per_formula_unit": 5.0}, "list_of_orders_from_another_structure_or_filling": [{"order": "parallel spins", "energy_meV_per_magnetic_atom": 0}, {"order": "spins opposed in none of the Pu–Pu pairs at 5.14 Å, all at 5.22 Å and none at 9.25 Å", "energy_meV_per_magnetic_atom": 0.7}, {"order": "spins opposed in none of the Pu–Pu pairs at 5.14 Å, none at 5.22 Å and all at 9.25 Å", "energy_meV_per_magnetic_atom": 0.7}, {"order": "spins opposed in all of the Pu–Pu pairs at 5.14 Å, none at 5.22 Å and none at 9.25 Å", "energy_meV_per_magnetic_atom": 1.0}]}, "ground_state": {"method": "r²SCAN", "program": "dft", "energy_above_hull_meV_per_atom": 0}, "notes_on_the_results": {"notes": ["By their coarse meshes of k-points, the list's energies can be several meV off.", "The runs in the list of orders had another structure, spin state or filling of the orbitals than the ground state, so their energies don't measure the coupling of its spins.", "The crystal's relaxation began in space group R-3 with 12 atoms in the primitive cell, and didn't keep that symmetry.", "The magnetic order is undecided, since the lowest states are too close to rank with confidence. One of them has opposed spins and no net moment, and the values are for another.", "This is the lowest state found from 11 collinear starts. The list's distances and energies, per Pu, are from rougher runs with fewer k-points, on one structure close to the final one. With the two compared states relaxed and with the full k-points, the best other state (spins opposed in none of the pairs at 5.14 Å, none at 5.22 Å and all at 9.25 Å) lies within 0.1 meV per Pu of it. The list leaves out further states, from +1.5 up.", "The starting structure's symmetry leaves electrons in a partly filled degenerate level, so strains that split it were tried too, and led to this state.", "Parallel spins gain 362 meV per Pu on leaving the crystal's symmetry, under which the electrons share a degenerate level's orbitals equally. That comes from filling some of those orbitals rather than others, together with the distortion, and mostly from the filling if the atoms hardly move.", "Spin–orbit coupling, which the search of orders leaves out, splits an f shell's levels by itself, so the real crystal may gain nothing by distorting."]}}